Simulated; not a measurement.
{"formula": "NH4MnPO4·H2O", "space_group": "Pnma", "property": "electronic permittivity and Born charges", "method": {"name": "HSE06 perturbation theory, with the ions held, on the structure from r²SCAN+U+rVV10 (U = 1.7 eV on Mn), in its magnetic order", "program": "dft", "known_error": "In our tests of HSE06 on 15 magnetic insulators, beside four in which it gave no value or didn't finish, the electronic permittivity was typically 6% from the measured one, and no crystal's mean error was much over 10%, except in two compounds of Eu, whose values were 20 and 51% too high, but no tested crystal was molecular or hydrogen-bonded or was made of layers or chains."}, "notes": ["The indices and the reflectance, at normal incidence, hold well below the gap and above the vibrations, and the polarisability is by Clausius and Mossotti's relation. A single permittivity is a mean over directions, and the single index and the reflectance follow from the mean electronic permittivity. The principal indices are listed lowest first, and the birefringence is their spread.", "Tensors have x along a and y in the plane of a and b, and a Born tensor is that of the atom at its site's listed position, with a row for each direction of the field. An element's sites are numbered in the structure's order.", "The remaining notes are on the crystal's structure and ground state.", "In our tests on oxides of divalent Mn or Ni, the gap in r²SCAN with a U was mostly too narrow, by up to 1.8 eV.", "r²SCAN+U+rVV10 can choose the wrong magnetic order, or give one to a crystal that really has none."], "caution": "Some of these results are doubtful; see the notes after them.", "values": {"electronic_permittivity": 2.57, "refractive_index": 1.6, "principal_refractive_indices": [1.58, 1.606, 1.62], "birefringence": 0.041, "reflectance_below_the_gap": 0.054, "electronic_polarisability_Å3_per_formula_unit": 9.91, "electronic_permittivity_tensor": [[2.49, 0, 0], [0, 2.58, 0], [0, 0, 2.62]], "born_charges_e": [{"site": "N", "mean": -0.8, "tensor": [[-0.76, 0, 0.04], [0, -0.68, 0], [-0.01, 0, -0.96]]}, {"site": "H1", "mean": 0.61, "tensor": [[0.62, 0, -0.57], [0, 0.22, 0], [-0.45, 0, 1.0]]}, {"site": "H2", "mean": 0.61, "tensor": [[0.65, 0, 0.6], [0, 0.22, 0], [0.46, 0, 0.96]]}, {"site": "H3", "mean": 0.46, "tensor": [[0.41, -0.26, 0], [-0.21, 0.74, -0.01], [0, -0.02, 0.24]]}, {"site": "H4", "mean": 0.56, "tensor": [[0.37, -0.04, 0.03], [-0.08, 0.68, -0.18], [0.08, -0.15, 0.65]]}, {"site": "Mn", "mean": 2.29, "tensor": [[2.07, 0, 0.1], [0, 2.38, 0], [-0.06, 0, 2.4]]}, {"site": "P", "mean": 3.39, "tensor": [[3.55, 0, -0.04], [0, 3.24, 0], [0.15, 0, 3.37]]}, {"site": "O1", "mean": -1.07, "tensor": [[-0.97, 0, 0.14], [0, -1.15, 0], [0.14, 0, -1.09]]}, {"site": "O2", "mean": -1.67, "tensor": [[-1.37, 0, 0.44], [0, -1.2, 0], [0.51, 0, -2.43]]}, {"site": "O3", "mean": -1.84, "tensor": [[-2.46, 0, 0.2], [0, -1.42, 0], [0.12, 0, -1.66]]}, {"site": "O4", "mean": -1.78, "tensor": [[-1.43, 0.39, 0.2], [0.42, -2.24, -0.2], [0.26, -0.19, -1.68]]}]}, "structure": {"cell": {"a": 17.586, "b": 5.703, "c": 4.826}, "sites": [["N", "4c", 0.0139, 0.25, 0.2461], ["H", "4c", 0.4785, 0.25, 0.4275], ["H", "4c", 0.4822, 0.25, 0.0706], ["H", "8d", 0.0469, 0.1013, 0.2433], ["H", "8d", 0.1506, 0.1141, 0.8178], ["Mn", "4c", 0.2377, 0.25, 0.3738], ["P", "4c", 0.3504, 0.25, 0.8062], ["O", "4c", 0.1441, 0.25, 0.6968], ["O", "4c", 0.3347, 0.25, 0.1158], ["O", "4c", 0.4367, 0.25, 0.7533], ["O", "8d", 0.1867, 0.5336, 0.1617]], "relaxed_in": "r²SCAN+U+rVV10 (U = 1.7 eV on Mn)", "starting_structure": "a calculated one from the Materials Project"}, "ground_state": {"method": "r²SCAN+U+rVV10", "program": "dft", "energy_above_hull_meV_per_atom": 0, "magnetic_order": "antiferromagnetic"}, "notes_on_the_results": {"notes": ["Light that passes straight through the layers has indices of 1.606 and 1.620, which differ by 0.014.", "The structure's stability wasn't tested in HSE06. In r²SCAN+U+rVV10 a vibration at Γ is imaginary, at 96i cm⁻¹."]}, "run_times": {"this_property": ["HSE06 single point (56 atoms, 9 k-points, spin-polarised): 89 s on 16 vCPUs (Intel Xeon).", "HSE06 DFPT permittivity and Born charges with their ground state (56 atoms, 9 k-points, further k-points of its own for the field's response, spin-polarised): 6.8 min on 32 vCPUs (Intel Xeon).", "Together these used 4.0 vCPU-hours."]}}